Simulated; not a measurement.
{"formula": "Ti5TaSn2", "space_group": "P-4m2", "property": "Bader charges", "method": {"name": "r²SCAN, with Bader's analysis of the density", "program": "our DFT code", "known_error": "In our tests on over 100 crystals, our DFT code's and VASP's mean charges of an element differed by 0.01 e in the median, and by about 0.3 e at most, in perchlorates, where our DFT code's match a calculation with all the electrons."}, "notes": ["Sites are numbered by element in the order of the structure's list, and are given only where an element's atoms differ by 0.05 e or more.", "A Bader charge is not an oxidation state: in a salt it's usually smaller, and in an alloy it also counts how the atoms share the space.", "Our own script averages the atoms' charges, and gives any maximum of the density on a bond between two like atoms of a non-metal or metalloid to those atoms.", "Electrons between the atoms, as in an electride, count as an atom's unless the density has a maximum there.", "The values leave out spin–orbit coupling.", "The remaining notes are on the crystal's structure and ground state.", "r²SCAN can give a metal moments that are too large, or that the real one lacks, and can choose the wrong order."], "structure": {"cell": {"a": 5.268, "c": 5.248}, "sites": [["Ti", "1a", 0, 0, 0], ["Ti", "4k", 0.2484, 0.5, 0.2605], ["Ta", "1d", 0, 0, 0.5], ["Sn", "2g", 0, 0.5, 0.7559]], "relaxed_in": "r²SCAN", "starting_structure": "a calculated one from the Open Quantum Materials Database"}, "values": {"mean_charges_e": {"Ti": 0.75, "Ta": -0.59, "Sn": -1.59}, "charges_of_unlike_sites_e": {"Ti1": 0.93, "Ti2": 0.71}, "mean_basin_volumes_Å3": {"Ti": 13.7, "Ta": 23.0, "Sn": 27.2}}, "ground_state": {"method": "r²SCAN", "program": "our DFT code", "energy_above_hull_meV_per_atom": 36, "magnetic_order": "ferromagnetic"}, "run_times": {"this_property": ["Our DFT code, r²SCAN single point with Bader charges (8 atoms, 600 k-points, spin-polarised): 2.6 min on 4 vCPUs (AMD EPYC)."]}}